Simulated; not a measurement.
{"material": "amorphous SiO₂/largely crystalline HfO₂ with an oxide layer of 50% La and 50% Mg", "family": "dipole layers between amorphous silica and largely crystalline hafnia", "design": {"dopant": "La", "codopant": "Mg", "share": 50}, "added_cations_1e14_per_cm2": {"La": 3.63, "Mg": 3.63}, "method": "Learned potentials made this structure. NEP89 quenched the two films, and PET-MAD relaxed them, and then, with every mass set to 25 u, melted the middle of the stack at 5000 K, held it at 3200 K for 4.5 ps, cooled it to 1400 K in 9 ps and then to 100 K, and relaxed it. r²SCAN at 500 eV (PAW, Γ point, dipole correction) then relaxed it for up to 12 steps, towards 0.12 eV/Å. Atoms tagged 0 stayed where the potentials put them, and those tagged 2 moved as one body. The undoped stacks' and crystalline oxides' values were calculated beforehand in the DFT code, with the same PAW files. A threshold shift is the vacuum step of a blank, which is the same stack with a layer of HfO₂, less this stack's.", "check_against_measurements": "This method missed its check: for six elements, differences between mean shifts were 0.32 V off, where 0.25 was allowed and predicting no change gives 0.44. That supports a large change's direction, and not its size. The other quantities are unchecked.", "limits": "There is no silicon channel, gate metal or fixed charge, and the layer was put at the interface by hand. The potentials have no explicit long-range electrostatics. PET-MAD's energies favour large dipoles more than r²SCAN's do, so it probably exaggerates differences between layers. The slab's free faces can set its gap. The melt's height is fixed by an assumed volume for each oxide, which the added thickness mostly repeats.", "note": "This is one small glass. Its step scatters from glass to glass by 0.6 to 1.2 V, depending on the layer, so only the mean of many is a prediction. A state's shares are as the DFT code divides it among the atoms, and another division would give other shares.", "zero_of_the_shifts": "The blank only adds HfO₂ to HfO₂, which should shift nothing, yet its vacuum step lies 0.26 ± 0.05 V from that of the stack with no layer, for an unknown cause. So the zero of these shifts is unsure by about that much, and those from the blank were mostly more negative than the measured ones.", "threshold_shift_of_all_cells_V": {"mean": -0.512, "standard_error": 0.077, "cells": 128, "mean_from_the_stack_with_no_layer": -0.247}, "r2SCAN": {"vacuum_step_hafnia_less_silica_eV": -0.501, "slab_gap_eV": 4.542, "highest_filled_state_shares": {"Si": 0.0, "O": 0.95, "Hf": 0.05, "La": 0.0, "Mg": 0.0}, "lowest_empty_state_shares": {"Si": 0.0, "O": 0.39, "Hf": 0.6, "La": 0.0, "Mg": 0.0}, "threshold_shift_V": -0.765, "largest_force_left_eV_per_angstrom": 0.097, "dopants": {"La": {"effective_coordination_number": 6.16, "oxygen_bond_angstrom": 2.476, "share_of_its_oxygens_on_Si": 0.44, "share_of_its_oxygens_on_Hf": 0.64}, "Mg": {"effective_coordination_number": 4.09, "oxygen_bond_angstrom": 2.023, "share_of_its_oxygens_on_Si": 0.6, "share_of_its_oxygens_on_Hf": 0.53}}, "Si_O_Si_bridges": 40, "oxygens_on_one_Si": 16, "O_O_bonds": 0}, "structure_from_the_learned_potentials": {"cell_angstrom": [10.5, 10.5, 29.0], "elements": "Si O Si O O O O O O Si O O Si O O O Si O O O Si O O O Si O O O O O Si O Si Si Si Si Si Si O O O O O Si Si O O O Si O O Si O Si Si O O Si O Si O O O O Si O O O O O Si O O O O Hf O O O O Hf O O Hf O Hf Hf O O O O O Hf O Hf O Hf O Hf Hf Hf O Hf O Hf O Hf O Hf O O Hf O O Hf O Hf O O O O O O Hf Hf Hf Hf O O O O Hf O O O O O O O O O Hf O O La O Mg O O O La Mg O O O La La Mg O O Mg O", "tags": "110101100111101110000000111110101111000111001001001010011001101110010001122221121222121211112112111212122211222112112211121112211222222211112212111111111111111111", "positions_angstrom": [[6.982, 4.594, 15.446], [4.844, 9.688, 12.145], [9.562, 9.841, 6.604], [0.651, 9.946, 12.78], [8.583, 8.67, 5.995], [2.956, 5.753, 14.29], [10.138, 2.461, 11.73], [3.155, 3.699, 8.159], [9.185, 4.072, 5.899], [5.028, 8.316, 11.316], [9.586, 10.414, 10.856], [7.969, 1.995, 10.319], [7.275, 7.303, 9.709], [2.905, 9.26, 7.891], [5.069, 1.778, 11.687], [5.721, 3.433, 9.759], [2.843, 9.395, 9.54], [1.441, 1.63, 7.594], [7.373, 2.01, 6.078], [2.531, 6.176, 7.608], [7.741, 3.559, 6.53], [5.068, 5.57, 7.888], [2.299, 7.861, 5.668], [6.284, 1.317, 8.35], [8.979, 1.348, 11.402], [1.374, 3.129, 9.942], [10.476, 7.782, 11.724], [5.274, 4.62, 12.101], [8.638, 6.209, 12.641], [8.574, 0.166, 7.62], [10.111, 1.51, 16.046], [7.752, 3.458, 8.185], [4.064, 0.573, 11.684], [6.928, 2.524, 9.225], [5.381, 4.797, 10.498], [7.891, 0.219, 14.079], [7.122, 0.737, 7.093], [2.515, 6.272, 5.991], [0.587, 4.054, 7.614], [3.384, 0.285, 10.214], [8.087, 1.1, 12.717], [3.844, 5.345, 10.078], [2.121, 0.061, 5.69], [1.067, 1.28, 6.025], [9.596, 6.448, 11.38], [4.037, 5.784, 5.514], [10.129, 0.573, 5.691], [1.34, 9.252, 10.132], [3.575, 5.255, 8.443], [0.416, 9.106, 7.115], [6.494, 5.91, 10.104], [7.108, 8.424, 6.694], [10.473, 5.113, 11.042], [5.492, 5.781, 6.328], [1.964, 9.177, 6.565], [6.504, 8.381, 10.641], [3.842, 8.238, 10.171], [1.657, 3.068, 8.33], [7.347, 8.009, 8.254], [0.687, 3.658, 11.349], [8.799, 6.936, 10.047], [6.373, 9.893, 6.535], [4.942, 7.175, 12.453], [1.718, 3.943, 12.604], [0.24, 9.351, 11.336], [0.985, 2.749, 5.316], [1.237, 5.369, 5.443], [8.139, 9.15, 13.784], [6.233, 7.219, 6.062], [6.572, 4.59, 6.002], [0.334, 4.105, 6.013], [0.571, 8.14, 16.298], [2.65, 8.565, 14.51], [2.326, 8.228, 21.863], [0.563, 3.295, 23.678], [4.075, 7.115, 22.15], [5.82, 5.708, 21.664], [0.882, 10.006, 18.927], [4.094, 1.725, 20.134], [7.579, 0.488, 23.615], [4.262, 8.108, 18.398], [4.071, 3.299, 23.677], [0.569, 0.486, 23.621], [4.068, 1.864, 22.152], [7.61, 1.399, 19.773], [0.575, 7.112, 22.157], [9.195, 5.555, 19.565], [7.567, 3.298, 23.674], [9.432, 1.603, 17.58], [7.473, 8.414, 16.236], [2.637, 4.833, 16.737], [2.556, 2.244, 18.024], [9.317, 4.448, 23.252], [0.863, 0.516, 15.765], [5.866, 5.486, 19.577], [2.313, 0.451, 21.667], [9.523, 0.613, 19.401], [9.219, 6.757, 17.862], [5.633, 0.68, 19.366], [2.317, 4.447, 23.252], [0.353, 8.168, 18.305], [5.819, 2.979, 21.857], [2.293, 7.002, 15.864], [4.067, 5.739, 23.618], [0.565, 1.861, 22.15], [4.081, 8.547, 23.678], [7.526, 8.024, 18.134], [0.544, 1.776, 20.075], [5.82, 4.449, 23.246], [7.574, 8.548, 23.676], [5.825, 8.231, 21.855], [1.84, 4.107, 14.769], [7.54, 4.335, 19.33], [9.318, 5.708, 21.671], [2.329, 0.901, 19.417], [0.176, 2.994, 15.626], [9.328, 9.7, 23.247], [9.328, 8.229, 21.863], [8.1, 4.233, 16.56], [5.898, 6.748, 18.045], [7.576, 6.899, 20.038], [0.58, 8.544, 23.684], [5.552, 4.052, 15.974], [4.029, 3.259, 17.105], [1.872, 10.291, 14.213], [7.57, 1.864, 22.146], [5.828, 9.697, 23.247], [7.193, 3.808, 14.025], [8.877, 0.932, 15.159], [5.822, 0.455, 21.664], [7.566, 5.74, 23.624], [7.575, 7.114, 22.151], [4.071, 0.488, 23.62], [2.316, 2.976, 21.866], [9.323, 0.454, 21.66], [2.311, 5.703, 21.668], [3.725, 9.995, 18.892], [4.431, 4.339, 18.839], [4.172, 6.865, 20.013], [9.026, 9.255, 18.798], [0.569, 5.736, 23.628], [2.326, 9.697, 23.252], [0.019, 4.452, 18.618], [9.317, 2.982, 21.858], [9.18, 7.411, 14.881], [5.686, 1.94, 17.824], [10.031, 4.534, 16.709], [3.286, 2.744, 15.183], [0.391, 6.888, 19.969], [6.08, 9.304, 18.742], [2.192, 5.111, 19.253], [6.899, 5.459, 12.949], [2.275, 7.305, 18.054], [6.929, 6.155, 14.87], [0.526, 5.664, 15.377], [5.328, 2.423, 13.817], [5.648, 8.455, 14.705], [7.554, 2.815, 17.998], [3.102, 0.797, 13.004], [4.165, 7.867, 16.409], [3.578, 5.687, 12.486], [6.326, 0.352, 14.541]]}, "structure_after_r2SCAN": {"cell_angstrom": [10.5, 10.5, 29.0], "elements": "Si O Si O O O O O O Si O O Si O O O Si O O O Si O O O Si O O O O O Si O Si Si Si Si Si Si O O O O O Si Si O O O Si O O Si O Si Si O O Si O Si O O O O Si O O O O O Si O O O O Hf O O O O Hf O O Hf O Hf Hf O O O O O Hf O Hf O Hf O Hf Hf Hf O Hf O Hf O Hf O Hf O O Hf O O Hf O Hf O O O O O O Hf Hf Hf Hf O O O O Hf O O O O O O O O O Hf O O La O Mg O O O La Mg O O O La La Mg O O Mg O", "tags": "110101100111101110000000111110101111000111001001001010011001101110010001122221121222121211112112111212122211222112112211121112211222222211112212111111111111111111", "positions_angstrom": [[7.027, 4.762, 15.265], [4.885, 9.712, 12.087], [9.562, 9.841, 6.604], [0.728, 10.085, 12.729], [8.583, 8.67, 5.995], [2.92, 5.955, 14.077], [10.138, 2.581, 11.698], [3.155, 3.699, 8.159], [9.185, 4.072, 5.899], [5.113, 8.356, 11.251], [9.654, 10.52, 10.804], [8.014, 2.051, 10.256], [7.34, 7.321, 9.703], [2.905, 9.26, 7.891], [5.289, 1.756, 11.538], [5.706, 3.483, 9.684], [2.909, 9.426, 9.524], [1.441, 1.63, 7.594], [7.373, 2.01, 6.078], [2.531, 6.176, 7.608], [7.741, 3.559, 6.53], [5.068, 5.57, 7.888], [2.299, 7.861, 5.668], [6.284, 1.317, 8.35], [9.021, 1.442, 11.352], [1.39, 3.139, 9.928], [10.498, 7.889, 11.692], [5.264, 4.636, 12.044], [8.678, 6.278, 12.535], [8.574, 0.166, 7.62], [10.186, 1.663, 15.875], [7.752, 3.458, 8.185], [4.198, 0.631, 11.576], [6.912, 2.534, 9.219], [5.399, 4.828, 10.454], [7.946, 0.304, 13.971], [7.122, 0.737, 7.093], [2.515, 6.272, 5.991], [0.587, 4.054, 7.614], [3.497, 0.322, 10.123], [8.098, 1.232, 12.642], [3.854, 5.393, 10.064], [2.121, 0.061, 5.69], [1.067, 1.28, 6.025], [9.673, 6.527, 11.314], [4.037, 5.784, 5.514], [10.129, 0.573, 5.691], [1.417, 9.311, 10.136], [3.575, 5.255, 8.443], [0.416, 9.106, 7.115], [6.542, 5.936, 10.12], [7.108, 8.424, 6.694], [10.586, 5.215, 10.987], [5.492, 5.781, 6.328], [1.964, 9.177, 6.565], [6.605, 8.431, 10.62], [3.924, 8.261, 10.116], [1.657, 3.068, 8.33], [7.347, 8.009, 8.254], [0.724, 3.73, 11.311], [8.877, 6.959, 9.962], [6.373, 9.893, 6.535], [5.07, 7.186, 12.357], [1.786, 3.993, 12.521], [0.293, 9.456, 11.312], [0.985, 2.749, 5.316], [1.237, 5.369, 5.443], [8.194, 9.263, 13.577], [6.233, 7.219, 6.062], [6.572, 4.59, 6.002], [0.334, 4.105, 6.013], [0.622, 8.358, 16.048], [2.78, 8.784, 14.345], [2.358, 8.456, 21.615], [0.594, 3.523, 23.43], [4.106, 7.343, 21.902], [5.852, 5.936, 21.416], [0.909, 10.214, 18.717], [4.126, 1.941, 19.887], [7.611, 0.716, 23.367], [4.298, 8.323, 18.178], [4.102, 3.527, 23.428], [0.601, 0.714, 23.373], [4.1, 2.092, 21.904], [7.641, 1.624, 19.538], [0.606, 7.34, 21.908], [9.232, 5.789, 19.324], [7.598, 3.526, 23.426], [9.489, 1.823, 17.383], [7.524, 8.626, 16.037], [2.714, 5.03, 16.527], [2.562, 2.483, 17.81], [9.349, 4.676, 23.003], [0.974, 0.704, 15.666], [5.906, 5.706, 19.343], [2.345, 0.68, 21.418], [9.565, 0.819, 19.19], [9.254, 6.987, 17.617], [5.66, 0.884, 19.143], [2.348, 4.675, 23.003], [0.383, 8.389, 18.068], [5.85, 3.207, 21.608], [2.326, 7.195, 15.662], [4.099, 5.967, 23.37], [0.596, 2.089, 21.901], [4.113, 8.775, 23.43], [7.561, 8.255, 17.931], [0.582, 1.997, 19.837], [5.851, 4.677, 22.997], [7.606, 8.776, 23.428], [5.857, 8.46, 21.607], [1.894, 4.267, 14.646], [7.577, 4.567, 19.106], [9.349, 5.936, 21.422], [2.361, 1.114, 19.176], [0.212, 3.145, 15.401], [9.359, 9.928, 22.999], [9.36, 8.457, 21.615], [8.142, 4.404, 16.378], [5.944, 6.962, 17.819], [7.616, 7.129, 19.801], [0.611, 8.772, 23.436], [5.589, 4.241, 15.775], [4.097, 3.437, 16.922], [1.992, 10.5, 14.108], [7.602, 2.092, 21.897], [5.859, 9.925, 22.998], [7.247, 3.976, 13.851], [8.979, 0.983, 15.026], [5.854, 0.683, 21.416], [7.597, 5.968, 23.375], [7.606, 7.343, 21.902], [4.103, 0.716, 23.372], [2.348, 3.204, 21.618], [9.355, 0.682, 21.412], [2.343, 5.931, 21.42], [3.757, 10.227, 18.608], [4.476, 4.546, 18.635], [4.204, 7.083, 19.776], [9.062, 9.476, 18.576], [0.6, 5.964, 23.38], [2.358, 9.925, 23.004], [0.056, 4.665, 18.414], [9.348, 3.21, 21.61], [9.23, 7.543, 14.737], [5.726, 2.136, 17.595], [10.069, 4.657, 16.518], [3.351, 2.894, 15.011], [0.415, 7.122, 19.729], [6.1, 9.513, 18.524], [2.238, 5.328, 19.025], [6.879, 5.647, 12.801], [2.295, 7.514, 17.83], [6.973, 6.325, 14.721], [0.56, 5.822, 15.234], [5.422, 2.537, 13.67], [5.696, 8.58, 14.552], [7.6, 3.009, 17.822], [3.222, 0.962, 12.851], [4.205, 8.007, 16.219], [3.605, 5.776, 12.33], [6.392, 0.458, 14.457]]}, "run_times": ["melt and quench of 2 cells with the learned potential PET-MAD, 64 runs (162 atoms): 2,331 to 4,431 s each on 4 vCPUs (AMD EPYC, Intel Xeon).", "r²SCAN relaxation, 128 runs (162 atoms): 132 to 919 s each on 16 vCPUs (AMD EPYC, Intel Xeon).", "HSE06 single point, 4 runs (162 atoms): 407 to 680 s each on 16 vCPUs (AMD EPYC, Intel Xeon)."]}